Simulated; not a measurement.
{"formula": "SrLaPt", "space_group": "P4/mmm", "property": "orbital make-up of the electronic states", "method": {"name": "r²SCAN, with Löwdin's projections of the states", "program": "our DFT code", "known_error": "In our tests on 61 crystals, our DFT code and VASP agreed within 0.05 eV on a centre and 1 point on a share nine times in ten, but another choice of orbitals often changes a share by 10 to 60% of itself, and typically moves a centre by 0.1 eV, or by 0.3 for an early metal's d and 0.7 for a metal's p."}, "notes": ["Our DFT code projects the states on free atoms' orbitals, made orthogonal by Löwdin's method, and our own script averages over energy, so counts and shares are approximate.", "A shell's centre is the mean energy of the middle 80% of its filled states, over all its element's atoms, and its marks are the means around their 10% and 90% points. Its count includes its share of the bonds, so a formally empty shell has one too.", "Energies are from the Fermi level, and states are counted down to −12 eV, or −17 for La 5d. A shell may have gaps between its marks, so its centre is a mean and needn't be a level. Weight in a distant band can pull a mark far out, and the centre too.", "Densities of states are of both spins, and are converged to about 5%, except beside narrow peaks and in dips. Those at the Fermi level are averaged over about 0.1 eV, so beside a steep edge they take in its tail.", "The rest of the states lies in shells that aren't named, such as most elements' outer s, or in no orbital, as between the atoms. Most metals' empty p shells aren't projected on, so their neighbours' counts and shares take in part of that weight.", "The empty d shell of Sr is projected on for the shares, and not for the counts.", "The d shells of Sr and La are wide enough to take in part of the neighbours' states, so their weight in the filled states and at the Fermi level can be too high.", "The f shell of La is empty in the free atom, so its count is mixed in from other states, and its weight in the filled states and at the Fermi level depends much on the projection.", "These states are calculated without spin–orbit coupling, which would split Pt 5d."], "structure": {"cell": {"a": 4.16, "c": 6.19}, "sites": [["Sr", "1a", 0, 0, 0], ["La", "1d", 0.5, 0.5, 0.5], ["Pt", "1b", 0, 0, 0.5]], "relaxed_in": "r²SCAN", "starting_structure": "a calculated one from the Alexandria database"}, "values": {"filled_shells": {"La 5d": {"electrons_per_atom": 2.2, "centre_eV": -2.29, "lower_mark_eV": -4.3, "upper_mark_eV": -0.3}, "La 4f": {"electrons_per_atom": 0.2, "centre_eV": -2.55, "lower_mark_eV": -3.7, "upper_mark_eV": -0.2}, "Pt 5d": {"electrons_per_atom": 9.1, "centre_eV": -3.52, "lower_mark_eV": -4.1, "upper_mark_eV": -3.1}}, "states_at_the_fermi_level_per_eV_per_atom": 0.69, "mean_states_per_eV_per_atom_in_ranges_from_the_fermi_level": {"−1.5 to 0 eV": 0.57, "−0.3 to 0 eV": 0.59, "0 to 0.3 eV": 0.8, "0 to 1.5 eV": 1.11}, "shares_at_the_fermi_level_percent": {"La 5d": 48, "Sr 4d": 23, "La 4f": 5, "Pt 5d": 3, "the rest": 21}, "states_at_the_fermi_level_per_eV_per_atom_of_its_element": {"Sr 4d": 0.48, "La 5d": 0.99, "La 4f": 0.096, "Pt 5d": 0.072}}, "ground_state": {"method": "r²SCAN", "program": "our DFT code", "energy_above_hull_meV_per_atom": 14, "magnetic_order": "none"}, "notes_on_the_results": {"notes": ["Within 1.5 eV of the Fermi level the density of states, per eV and atom and averaged over about 0.1 eV, is highest (1.76) at +1.15 eV. Within 1.5 eV of the Fermi level it is lowest (0.44) at the lower end of that range."]}, "run_times": {"this_property": ["Our DFT code, r²SCAN single point with density of states, 2 runs (3 atoms, 486 k-points, 2,816-point k-mesh for the density of states): 16 to 22 s each on 4 vCPUs (Intel Xeon).", "Of these, the runs added for the analysis of the shells (methods run: r²SCAN) used 88 vCPU-seconds.", "Of these, the runs added for the analysis of the Fermi level (methods run: r²SCAN) used 64 vCPU-seconds.", "A calculation may also rest on runs that weren't added for it."]}}